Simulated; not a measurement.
{"formula": "Cs2MgZn2S4", "space_group": "C2/m", "property": "orbital make-up of the electronic states", "method": {"name": "r²SCAN+rVV10, with Löwdin's projections of the states", "program": "our DFT code", "known_error": "In our tests on 61 crystals, our DFT code and VASP agreed within 0.05 eV on a centre and 1 point on a share nine times in ten, but another choice of orbitals often changes a share by 10 to 60% of itself, and typically moves a centre by 0.1 eV, or by 0.3 for an early metal's d and 0.7 for a metal's p."}, "notes": ["Our DFT code projects the states on free atoms' orbitals, made orthogonal by Löwdin's method, and our own script averages over energy, so counts and shares are approximate.", "A shell's centre is the mean energy of the middle 80% of its filled states, over all its element's atoms, and its marks are the means around their 10% and 90% points. Its count includes its share of the bonds, so a formally empty shell has one too.", "In our tests against measurement (in arXiv:1505.05245 and arXiv:2007.11150), r²SCAN put the d states of Zn and Cd 1.6 to 3.2 eV too high.", "Energies are from the valence-band top, and states are counted down to −17 eV. A shell may have gaps between its marks, so its centre is a mean and needn't be a level. Weight in a distant band can pull a mark far out, and the centre too.", "The shares of the highest filled and the lowest empty state are means over any states that are degenerate with them. Those within 0.3 eV can differ, since a flatter band nearby can outweigh that state.", "The empty d shell of Cs isn't projected on, so the other atoms' shares take in part of that weight.", "These states are calculated without spin–orbit coupling, which would split Cs 5p.", "The remaining notes are on the crystal's structure and ground state.", "The gap in r²SCAN+rVV10 is typically 20 to 30% too narrow, by our tests."], "caution": "Some of these results are doubtful; see the notes after them.", "structure": {"cell": {"a": 15.128, "b": 3.876, "c": 7.875, "beta": 106.9}, "sites": [["Cs", "4i", 0.1293, 0, 0.5391], ["Mg", "2a", 0, 0, 0], ["Zn", "4i", 0.3301, 0, 0.0221], ["S", "4i", 0.2031, 0, 0.1571], ["S", "4i", 0.4775, 0, 0.2051]], "relaxed_in": "r²SCAN+rVV10", "starting_structure": "a calculated one from the Alexandria database"}, "values": {"filled_shells": {"Cs 5p": {"electrons_per_atom": 6.0, "centre_eV": -8.04, "lower_mark_eV": -8.6, "upper_mark_eV": -7.4}, "Zn 3d": {"electrons_per_atom": 10.0, "centre_eV": -6.02, "lower_mark_eV": -6.3, "upper_mark_eV": -5.4}, "S 3p": {"electrons_per_atom": 5.3, "centre_eV": -1.75, "lower_mark_eV": -4.5, "upper_mark_eV": -0.4}}, "shares_within_0.3_eV_of_the_valence_band_top_percent": {"S 3p": 94, "Zn 3d": 2, "the rest": 4}, "shares_within_0.3_eV_of_the_conduction_band_bottom_percent": {"S 3p": 8, "the rest": 91}, "shares_of_the_highest_filled_state_percent": {"S 3p": 94, "Zn 3d": 3, "the rest": 4}, "shares_of_the_lowest_empty_state_percent": {"S 3p": 5, "the rest": 95}}, "ground_state": {"method": "r²SCAN+rVV10", "program": "our DFT code", "energy_above_hull_meV_per_atom": 30, "magnetic_order": "none"}, "notes_on_the_results": {"notes": ["The highest energy at which Cs 5p holds most of the states is −7.37 eV, and the next band begins 1.05 eV above that.", "The rest of the states lies in shells that aren't named, such as most elements' outer s, or in no orbital, as between the atoms. At the conduction-band bottom it is so large that the named shells are a poor description. Most metals' empty p shells aren't projected on, so their neighbours' counts and shares take in part of that weight."]}, "run_times": {"this_property": ["Our DFT code, r²SCAN+rVV10 single point with density of states (9 atoms, 196 k-points, 1,800-point k-mesh for the density of states): 49 s on 16 vCPUs (Intel Xeon)."]}}